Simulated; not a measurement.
{"formula": "AgAlSe2", "space_group": "I-42d", "property": "point defect", "of": {"defect": "Se on Al's site"}, "method": {"name": "HSE06 supercell at one k-point, with the atoms held where r²SCAN left them after a search in PBEsol, and corrected for its size", "program": "VASP 6.6.1, with our DFT code for the band gap and the permittivities, and pydefect 0.10.1 for the correction", "known_error": "This sort of defect wasn't checked systematically, but donors' levels deeper than 0.1 eV were 0.3 eV from measured ones on average, and anion vacancies' 0.5 eV."}, "notes": ["Charges from +3 to −3 were calculated, in a supercell of 48 atoms whose images lie 11.0 Å apart. There, at one k-point, VASP relaxed 24 defect structures with PBEsol, and then, with r²SCAN, the best at each charge that the defect held. A relaxation stops, often at its first step in the second functional, once it is predicted to gain under 4 meV more in the first or 8 meV in the second, and that gain is counted. One that runs out of steps may have up to 50 meV left. The size correction (after Kumagai and Oba) uses a static permittivity of 8.2 to 8.6 by axis.", "Only the nearest neighbours are listed, so longer bonds may be left out.", "The remaining notes are on the crystal's structure and ground state.", "r²SCAN puts Cu's and Ag's filled d levels too high, so such a compound's gap is typically 0.6 to 1.1 eV too narrow, and can close."], "caution": "Some of these results are doubtful; see the notes after them.", "values": {"host_band_gap_eV": 2.31, "stable_charges": [1, 0, -1, -3], "transition_levels": [{"charges": "+1/0", "above_valence_band_eV": 0.76, "below_conduction_band_eV": 1.54}, {"charges": "0/-1", "above_valence_band_eV": 1.13, "below_conduction_band_eV": 1.18}, {"charges": "-1/-3", "above_valence_band_eV": 2.27, "below_conduction_band_eV": 0.03}]}, "structure": {"cell": {"a": 6.001, "c": 10.935}, "sites": [["Ag", "4a", 0, 0, 0], ["Al", "4b", 0, 0, 0.5], ["Se", "8d", 0.2875, 0.25, 0.125]], "relaxed_in": "r²SCAN", "starting_structure": "a measured one from the Crystallography Open Database"}, "ground_state": {"method": "r²SCAN", "program": "our DFT code", "energy_above_hull_meV_per_atom": 0, "magnetic_order": "none"}, "notes_on_the_results": {"notes": ["VASP then ran HSE06 on five of the defect's structures and on the perfect cell, with the atoms held. Those are the states that were stable in r²SCAN or might become so, and the hybrid hasn't tested any other charge. The valence-band top is the perfect cell's highest level, moved by r²SCAN's step from its k-point to the true top, and the gap of 2.3 eV is HSE06's by our DFT code.", "As the Fermi level rises through the gap, the defect's charge goes from +1 to 0, then −1, then −3. (+1/0) lies 0.76 eV above the valence-band top and 1.54 eV below the conduction-band bottom. (0/−1) lies 1.13 eV above the valence-band top and 1.18 eV below the conduction-band bottom. (−1/−3) lies 2.27 eV above the valence-band top and 0.03 eV below the conduction-band bottom. It takes more than one electron at once (negative U), and there the charge −2 lies 0.13 eV higher.", "Counting from the valence-band top, the study from r²SCAN's energies, in the same gap, has (+1/0) at 0.76 eV; (0/−1) at 1.22 eV; (−1/−2) at 2.18 eV; (−2/−3) at 2.19 eV.", "At a charge of +1, it has 4 Se at 2.54 to 2.59 Å, where Al had 4 Se at 2.40 Å. At a charge of 0, with one unpaired electron and 76% of the atoms' spin on two Se, it has 4 Se at 2.50 to 3.05 Å, where Al had 4 Se at 2.40 Å, and lies 0.7 Å off the site. At a charge of −1, it has 3 Se at 2.49 to 2.63 Å, where Al had 4 Se at 2.40 Å, and lies 1.0 Å off the site. At a charge of −3, it has 1 Al at 2.44 Å, 2 Se at 2.52 to 2.87 Å and 1 Ag at 2.73 Å, where Al had 4 Se at 2.40 Å, and lies 1.8 Å off the site, and one Se atom has moved 1.5 Å away from the defect's site.", "At a charge of −3 at least one starting structure didn't settle, or rearranged the whole cell, and is left out. So near the conduction-band bottom, and at so high a charge, (−1/−3) may not lie in the gap at all, given the error of the correction for the cell's size.", "The level (−1/−3) lies so near the conduction-band bottom that the charge −3 may not be stable."]}, "run_times": {"this_property": ["Our DFT code, r²SCAN single point (8 atoms, 75 k-points): 19 s on 4 vCPUs (Intel Xeon).", "Our DFT code, HSE06 single point with band energies (8 atoms, 75 k-points, bands at 2 k-points): 33 s on 16 vCPUs (Intel Xeon).", "Our DFT code, r²SCAN single point with band energies (8 atoms, 5×5×5 k-mesh, bands at 4 k-points): 10 s on 4 vCPUs (Intel Xeon).", "Our DFT code, r²SCAN DFPT Γ-point phonons, permittivity and Born charges with their ground state (8 atoms, 75 k-points, 672-point k-mesh for the field's response in a reduced basis): 12 min on 16 vCPUs (Intel Xeon).", "pydefect, finite-size charge corrections, 29 runs: 2 to 4 s each on 4 vCPUs (AMD EPYC), summing to 68 s.", "Its runs, timed or not, include those on the perfect crystal, and the semilocal search for the defect's structures."]}}